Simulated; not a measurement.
{"formula": "C15H17NO5S2", "space_group": "P2_1", "property": "electric field gradients and quadrupole couplings", "method": {"name": "r²SCAN+rVV10", "program": "dft", "known_error": "In our tests on 74 crystals, 83 quadrupole couplings of various elements lay typically 10% from the measured ones, and within 25% four times in five, though small ones can be far off."}, "notes": ["The gradients are for atoms at rest. Vzz is the tensor's principal value of largest size. A coupling is the size of eQVzz/h, for the isotope's tabulated quadrupole moment Q (Stone, IAEA, INDC(NDS)-0833, 2021). A site's number counts its element's sites in the structure's order.", "Our tests had no ²H, and no ¹⁴N in a molecule. Where water or a CH₃, NH₃ or NH₄ group turns, a measured coupling is an average, and can be far smaller.", "The remaining notes are on the crystal's structure and ground state.", "In a crystal of molecules, the gap in r²SCAN+rVV10 was typically 35 to 45% narrower than by G₀W₀ in our tests."], "caution": "Some of these results are doubtful; see the notes after them.", "values": {"sites": {"C1": {"Vzz_1e21_V_per_m2": 2.82, "asymmetry": 0.12}, "C2": {"Vzz_1e21_V_per_m2": 2.66, "asymmetry": 0.12}, "C3": {"Vzz_1e21_V_per_m2": 3.11, "asymmetry": 0.26}, "C4": {"Vzz_1e21_V_per_m2": 3.56, "asymmetry": 0.06}, "C5": {"Vzz_1e21_V_per_m2": -2.26, "asymmetry": 0.81}, "C6": {"Vzz_1e21_V_per_m2": 2.01, "asymmetry": 0.25}, "C7": {"Vzz_1e21_V_per_m2": 4.61, "asymmetry": 0.12}, "C8": {"Vzz_1e21_V_per_m2": 2.45, "asymmetry": 0.29}, "C9": {"Vzz_1e21_V_per_m2": -3.96, "asymmetry": 0.28}, "C10": {"Vzz_1e21_V_per_m2": 3.58, "asymmetry": 0.43}, "C11": {"Vzz_1e21_V_per_m2": -1.39, "asymmetry": 0.68}, "C12": {"Vzz_1e21_V_per_m2": 3.15, "asymmetry": 0.31}, "C13": {"Vzz_1e21_V_per_m2": -3.58, "asymmetry": 0.36}, "C14": {"Vzz_1e21_V_per_m2": 2.91, "asymmetry": 0.5}, "C15": {"Vzz_1e21_V_per_m2": 2.04, "asymmetry": 0.49}, "H1": {"Vzz_1e21_V_per_m2": 2.79, "asymmetry": 0.04, "isotope": "2H", "quadrupole_coupling_size_MHz": 0.193, "highest_NQR_line_MHz": 0.147}, "H2": {"Vzz_1e21_V_per_m2": 2.85, "asymmetry": 0.07, "isotope": "2H", "quadrupole_coupling_size_MHz": 0.197, "highest_NQR_line_MHz": 0.151}, "H3": {"Vzz_1e21_V_per_m2": 2.78, "asymmetry": 0.03, "isotope": "2H", "quadrupole_coupling_size_MHz": 0.192, "highest_NQR_line_MHz": 0.146}, "H4": {"Vzz_1e21_V_per_m2": 2.84, "asymmetry": 0.02, "isotope": "2H", "quadrupole_coupling_size_MHz": 0.196, "highest_NQR_line_MHz": 0.149}, "H5": {"Vzz_1e21_V_per_m2": 2.85, "asymmetry": 0.07, "isotope": "2H", "quadrupole_coupling_size_MHz": 0.197, "highest_NQR_line_MHz": 0.151}, "H6": {"Vzz_1e21_V_per_m2": 2.83, "asymmetry": 0.07, "isotope": "2H", "quadrupole_coupling_size_MHz": 0.195, "highest_NQR_line_MHz": 0.15}, "H7": {"Vzz_1e21_V_per_m2": 2.63, "asymmetry": 0.02, "isotope": "2H", "quadrupole_coupling_size_MHz": 0.182, "highest_NQR_line_MHz": 0.138}, "H8": {"Vzz_1e21_V_per_m2": 2.56, "asymmetry": 0.04, "isotope": "2H", "quadrupole_coupling_size_MHz": 0.177, "highest_NQR_line_MHz": 0.134}, "H9": {"Vzz_1e21_V_per_m2": 2.78, "asymmetry": 0.01, "isotope": "2H", "quadrupole_coupling_size_MHz": 0.192, "highest_NQR_line_MHz": 0.145}, "H10": {"Vzz_1e21_V_per_m2": 2.64, "asymmetry": 0.05, "isotope": "2H", "quadrupole_coupling_size_MHz": 0.183, "highest_NQR_line_MHz": 0.139}, "H11": {"Vzz_1e21_V_per_m2": 2.86, "asymmetry": 0.06, "isotope": "2H", "quadrupole_coupling_size_MHz": 0.197, "highest_NQR_line_MHz": 0.151}, "H12": {"Vzz_1e21_V_per_m2": 3.43, "asymmetry": 0.14, "isotope": "2H", "quadrupole_coupling_size_MHz": 0.237, "highest_NQR_line_MHz": 0.186}, "H13": {"Vzz_1e21_V_per_m2": 2.59, "asymmetry": 0.05, "isotope": "2H", "quadrupole_coupling_size_MHz": 0.179, "highest_NQR_line_MHz": 0.137}, "H14": {"Vzz_1e21_V_per_m2": 2.59, "asymmetry": 0.05, "isotope": "2H", "quadrupole_coupling_size_MHz": 0.179, "highest_NQR_line_MHz": 0.137}, "H15": {"Vzz_1e21_V_per_m2": 2.61, "asymmetry": 0.04, "isotope": "2H", "quadrupole_coupling_size_MHz": 0.18, "highest_NQR_line_MHz": 0.137}, "H16": {"Vzz_1e21_V_per_m2": 2.58, "asymmetry": 0.01, "isotope": "2H", "quadrupole_coupling_size_MHz": 0.178, "highest_NQR_line_MHz": 0.134}, "H17": {"Vzz_1e21_V_per_m2": 3.14, "asymmetry": 0.2, "isotope": "2H", "quadrupole_coupling_size_MHz": 0.217, "highest_NQR_line_MHz": 0.174}, "O1": {"Vzz_1e21_V_per_m2": -13.8, "asymmetry": 0.53, "isotope": "17O", "quadrupole_coupling_size_MHz": 8.52, "highest_NQR_line_MHz": 2.44}, "O2": {"Vzz_1e21_V_per_m2": 16.1, "asymmetry": 0.33, "isotope": "17O", "quadrupole_coupling_size_MHz": 9.94, "highest_NQR_line_MHz": 2.92}, "O3": {"Vzz_1e21_V_per_m2": -16.0, "asymmetry": 0.99, "isotope": "17O", "quadrupole_coupling_size_MHz": 9.9, "highest_NQR_line_MHz": 2.62}, "O4": {"Vzz_1e21_V_per_m2": 15.1, "asymmetry": 0.09, "isotope": "17O", "quadrupole_coupling_size_MHz": 9.32, "highest_NQR_line_MHz": 2.79}, "O5": {"Vzz_1e21_V_per_m2": -13.8, "asymmetry": 0.17, "isotope": "17O", "quadrupole_coupling_size_MHz": 8.55, "highest_NQR_line_MHz": 2.55}, "N": {"Vzz_1e21_V_per_m2": -6.84, "asymmetry": 0.37, "Vzz_axis": "at 89° to the line to its nearest atom, an H", "isotope": "14N", "quadrupole_coupling_size_MHz": 3.38, "highest_NQR_line_MHz": 2.85}, "S1": {"Vzz_1e21_V_per_m2": -26.5, "asymmetry": 0.65, "isotope": "33S", "quadrupole_coupling_size_MHz": 44.4, "highest_NQR_line_MHz": 23.7}, "S2": {"Vzz_1e21_V_per_m2": -18.8, "asymmetry": 0.27, "isotope": "33S", "quadrupole_coupling_size_MHz": 31.6, "highest_NQR_line_MHz": 16.0}}}, "structure": {"cell": {"a": 10.103, "b": 5.089, "c": 15.186, "beta": 100.41}, "sites": [["C", "2a", 0.0015, 0, 0.4118], ["C", "2a", 0.1085, 0.5182, 0.107], ["C", "2a", 0.1305, 0.4478, 0.0231], ["C", "2a", 0.1714, 0.7418, 0.1492], ["C", "2a", 0.1677, 0.3899, 0.3698], ["C", "2a", 0.2165, 0.5984, 0.9801], ["C", "2a", 0.2432, 0.5409, 0.8937], ["C", "2a", 0.258, 0.8918, 0.1088], ["C", "2a", 0.2801, 0.8184, 0.0247], ["C", "2a", 0.3108, 0.8866, 0.5672], ["C", "2a", 0.3283, 0.6915, 0.855], ["C", "2a", 0.3464, 0.6236, 0.7625], ["C", "2a", 0.3957, 0.9144, 0.9033], ["C", "2a", 0.4316, 0.764, 0.629], ["C", "2a", 0.4383, 0.386, 0.388], ["H", "2a", 0.0069, 0.5869, 0.5237], ["H", "2a", 0.0431, 0.3997, 0.1404], ["H", "2a", 0.0858, 0.3773, 0.6122], ["H", "2a", 0.093, 0.884, 0.4188], ["H", "2a", 0.082, 0.2767, 0.9892], ["H", "2a", 0.154, 0.7995, 0.2148], ["H", "2a", 0.1715, 0.5957, 0.3503], ["H", "2a", 0.1941, 0.3686, 0.4426], ["H", "2a", 0.1942, 0.3753, 0.856], ["H", "2a", 0.2187, 0.8059, 0.5851], ["H", "2a", 0.3088, 0.0629, 0.1412], ["H", "2a", 0.3015, 0.229, 0.6294], ["H", "2a", 0.3151, 0.8332, 0.4981], ["H", "2a", 0.4317, 0.5541, 0.6137], ["H", "2a", 0.4284, 0.3574, 0.4579], ["H", "2a", 0.4308, 0.5952, 0.3712], ["H", "2a", 0.4577, 0.9508, 0.7592], ["O", "2a", 0.292, 0.4239, 0.7255], ["O", "2a", 0.3011, 0.944, 0.3487], ["O", "2a", 0.31, 0.1648, 0.5699], ["O", "2a", 0.3652, 0.9686, 0.9863], ["O", "2a", 0.4757, 0.0621, 0.878], ["N", "2a", 0.4202, 0.7907, 0.7227], ["S", "2a", 0.0043, 0.253, 0.3286], ["S", "2a", 0.2959, 0.2268, 0.3195]], "relaxed_in": "r²SCAN+rVV10", "starting_structure": "a measured one from the Crystallography Open Database"}, "ground_state": {"method": "r²SCAN+rVV10", "program": "dft", "energy_above_hull_meV_per_atom": 208, "magnetic_order": "none"}, "notes_on_the_results": {"notes": ["By Löwdin's projections, N's p orbital along the axis of Vzz holds 1.59 electrons, and the two across it 1.24 each on average. These counts move charge from anions to cations, so they compare only between sites with like neighbours, and to about 0.03 electron. In our tests such counts followed large changes of a gradient, but not always those of about 10%.", "Where the asymmetry is near 1, Vzz's sign and axis say little.", "The remaining notes are on the crystal's structure and ground state.", "Its volume ends 7% smaller than in the measured structure from which it began. The calculation leaves out thermal and zero-point expansion."]}, "run_times": {"this_property": ["r²SCAN+rVV10 single point with electric field gradients (80 atoms, 48 k-points): 57 s on 16 vCPUs (Intel Xeon).", "r²SCAN+rVV10 single point (80 atoms, 48 k-points): 83 s on 16 vCPUs (Intel Xeon).", "Together these used 37 vCPU-minutes."]}}